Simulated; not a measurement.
{"title": "A matched pair for the selective deposition of Ru: Ru(tmm)(CO)₃, with triazole as the inhibitor, on Ru(0001) and on SiO₂", "precursor": "Ru(tmm)(CO)₃ [tricarbonyl(trimethylenemethane)ruthenium]", "inhibitor": "triazole [1,2,4-triazole]", "co-reactant": "H₂ [hydrogen]", "series": ["Selective deposition: Ru(tmm)(CO)₃ [tricarbonyl(trimethylenemethane)ruthenium], after each inhibitor, on two surfaces. The first is bare Ru(0001), and the second is amorphous SiO₂ with 4.1 OH per nm²"], "method": "Plane-wave PAW DFT, on periodic slabs. Learned potentials quenched any glass and proposed the poses and paths, and r²SCAN+rVV10 refined the lowest, so it gives the structures, bond lengths and charges. The other functionals' energies are single points on those structures, with hybrids only where the slab has a gap. A lower pose or path may exist, and only a few sorts of first reaction were searched. On a layer those were up to three sorts at what is left of the surface, and one attack on the inhibitor.", "known_errors": "Such calculations failed our test of whether they predict a measured selectivity. A kinetic rule, which we fixed beforehand, turned their energies into a call of growth on one surface, on the other, or with no selectivity. It was right for 22 of 50 published cases (44%), where always saying “no selectivity” is right for 25. Of the 25 selective cases it got 6 and had 3 backwards, and it called 9 of the other 25 selective. Where all the functionals agreed it was right for 19 of 38. On 24 further cases it got 11, as does that same guess. This tests the slabs, the energies and that rule together, and says nothing of any one energy's accuracy. The simpler comparisons of rates that are given here weren't tested themselves, and neither they nor the methods' agreement should be read as a forecast of whether or where a film grows. Each surface is one small, ideal patch, which is taken to stay as it is. A rate is that of the most reactive site that was found, however scarce, so a face with few such sites can seem as reactive as one with many. Steps, grain boundaries, dirt, later reactions, the precursor's decomposition in the gas and the growth of nuclei are left out, so a ratio of first steps' rates isn't a film's selectivity. This method's transition states missed our check against measurements: r²SCAN+rVV10 put 18 of 19, mostly of small molecules on silicon and metals, lower against the gas than experiments do, and was off by 0.38 eV on average (76% of their mean size, or 3.7 decades in a rate at 250 °C), and rev-vdW-DF2 by 0.30 eV (59%). A second check judged r²SCAN+rVV10's mean errors by pass marks that we fixed beforehand. Its measurements are mostly of small molecules, and its desorptions mostly of weakly bound ones, near 200 K. The 55 free-energy barriers to desorption from metals were 22% off, mostly too high, which passes, but is no better than guessing one value for all (rev-vdW-DF2 was 30% off, mostly too low, and misses). Without Au and Ag r²SCAN+rVV10's error is 32%, which would miss. The 31 on bare oxides and graphite were 18% off, which passes (rev-vdW-DF2 was 29% off, and misses). The 20 prefactors of desorption were 1.5 decades off, mostly too high, which only just passes, but is no better than guessing one value for all. The 16 free-energy barriers to a first reaction on metals were 26% off, mostly too low, which misses (rev-vdW-DF2 was 26% off, mostly too low, and misses). The 14 free-energy barriers to a layer's decomposition on metals were 51% off, mostly too high, which misses, and is no better than guessing one value for all (rev-vdW-DF2 was 50% off, and misses). The worst was four times too high, in a perfect layer that left its fragments no free site, and 3 more layers gave no value. The 10 chances that a precursor reacts at a collision were 4.2 decades off, too high in 8, which misses, and is no better than guessing one value for all (rev-vdW-DF2 was 4.0 decades off, too high in 8, and misses). About half of those references are our estimates from the dose that saturates a face, whereas the calculation is for its best site. The 12 chances that H₂ or CH₄ reacts at a collision with a metal were 1.6 decades off, too high in 12, which passes (rev-vdW-DF2 was 1.0 decades off, too high in 10, and passes). The 43 full layers' densities were 27% off, which misses. On metals the outcome was right for 42 of 43 molecules that react on heating, and 18 of 27 that leave whole, which misses. Another 5 of its slowest cases hadn't ended. No rate was checked for a precursor of Mo, Ru or Hf, on a native oxide, or for any precursor on a layer. The SiO₂ slab isn't in its lowest form. The values here count from the slab as it was prepared, unless they say otherwise.", "definitions": "Energies are electronic ones, in eV, with no zero-point term. A binding energy, a top and a reaction energy count from the surface and the molecule apart, and are negative where they lie lower. A reaction's top is its highest saddle, or what stands in for one, and its products may lie higher still. Its barrier is that top above the whole molecule's bound state, as it's given. No barrier was searched between that state and the gas or a path's start, so the desorption barrier is taken as the binding's size. A reaction's values are those of the site where its path was followed, and its product may lie lower at another. A table of the fastest reaction's rates takes each method's own fastest at each temperature. But on a layer each reaction's way in from the gas was followed too, and gives the top where it's the harder step. A layer's loss counts from the intact layer, with any co-reactant apart. It's that of one of the better-held molecules, so a weaker one may go sooner, and the last ones later. A method that has no value for it is given r²SCAN+rVV10's in the fates. Those and the uptakes are a freshly dosed layer's, before any co-reactant. A star marks what is bound to the surface, and ·H a molecule or ligand that has taken up a hydrogen.", "rates": {"about": "Rates are by transition-state theory, from each named method's energies on r²SCAN+rVV10's structures, with a value for each temperature. The spread is the range of the methods' logarithms. rev-vdW-DF2 and optB88-vdW are close kin, so their agreement shows little. Gases are ideal, with their translation, rigid rotation, symmetry number and spin. Calculated vibrations are r²SCAN+rVV10's harmonic ones, of the whole molecule and of the surface's light atoms that it engages. A small imaginary one counts as real, and any under 50 cm⁻¹ is raised to that. Estimated vibrations come from a rule of ours, which turns a gas's rigid motions into soft vibrations and is fitted to calculated ones, so their prefactors are only typical ones. On 919 calculated states, most of them outside that fit, it misses the free energy's thermal part by 12% on average (about 13-fold in a rate at 280 °C), and by far more with bulky ligands, so it's shifted to match a like calculated state where there is one. For a bulky precursor that is bonded or reacting on an insulator's layer, that shift instead comes from fits of ours to how tightly its structure is held, made on about 4,000 calculated states. With each face left out in turn, they miss those states' thermal part by 5% on average (about threefold in a rate at 250 °C). They're less sure in the most crowded states, and at a top that is no saddle. On a conductor's layer the same fits are used, and are less sure, since they were made on insulators. They're corrected there by half of their mean miss on the clean face, for that precursor or else for others. Every site is taken to cover 0.2 nm², to match the calculated one, to ignore its neighbours and to trap each molecule that strikes it while it's empty. Desorption follows from that by detailed balance. “At once” marks a constant over kT/h, about 10¹³ s⁻¹, where this theory fails and no spread is given. A reaction's rate is how fast an unreacted site is converted for good, if that were its only reaction. A product can fall back until its by-product leaves, or until a further step uses it up, which is assumed to take a second. Only the time that a site spends unreacted is counted, unless a reaction's note says otherwise, so a rate can exceed that step's. A layer's group that leaves as a molecule counts as lost only once it's in the gas. An H atom that splits off an arriving molecule on a metal is assumed not to return. The rate includes the wait for a molecule, so it can't exceed the collisions, and methods that all reach that limit may still differ on the barrier. Tunnelling, other conformers and a weakly bound molecule's free gliding are left out, so the spread isn't the whole error. These are single steps on an ideal face, and not rates of growth.", "celsius": [150, 250, 350], "pressures_Pa": {"precursor": 10, "inhibitor": 100, "co-reactant": 100}}, "surfaces": {"Ru(0001)": {"is": "bare Ru(0001)", "work_function_eV": {"r²SCAN+rVV10": 5.15}}, "SiO₂": {"is": "amorphous SiO₂ with 4.1 OH per nm²", "note": "This is one patch of 1.5 nm² of one glass, whose sites differ from each other and from other patches'. It has strained small rings, and hollows about 5 Å deep.", "its_form_here": "These are the values of another form of the surface, 0.02 eV below the prepared one in r²SCAN+rVV10, to which it relaxed once a molecule was taken off.", "slab's_band_edges_from_the_vacuum_eV": {"r²SCAN+rVV10": {"highest_filled": -7.92, "lowest_empty": -1.73}, "HSE06-D3(BJ)": {"highest_filled": -8.86, "lowest_empty": -1.55}}}}, "precursor_on_the_clean_surfaces": {"Ru(0001)": {"cell": "1.01 nm², 64 atoms before the gas, 3×3 k-points and 540 eV", "doubts": ["Some of these results are doubtful; see the notes after them."], "whole_molecule": {"held_by": "10 bonds between its C and the face's Ru, 3 bonds between its Ru and the face's Ru and 1 bond between its O and the face's Ru", "shortest_distances_Å": {"its C to the face's Ru": 2.0, "its Ru to the face's Ru": 2.66, "its O to the face's Ru": 2.19}, "its_most_stretched_bond": "Ru–C, by 61%", "bader_charge_of_the_bound_molecule_e": -1.39, "binding_energy_eV": {"r²SCAN+rVV10": -4.17, "rev-vdW-DF2": -3.54}, "vibrations": "calculated", "desorption": {"log10_prefactor_per_second_at_250_C": 18.9, "log10_rate_constant_per_second": {"r²SCAN+rVV10": [-32.3, -22.5, -15.8], "rev-vdW-DF2": [-24.7, -16.3, -10.7], "optB88-vdW": [-20.7, -13.1, -8.0], "spread": [9.4, 7.8]}}}, "fastest_reaction_by_r²SCAN+rVV10_at_250_C": {"equation": "Ru(tmm)(CO)₃ → C₇H₅O₃Ru* + H*, by C–H scission", "doubts": ["Its top is the highest structure on the lowest way through all that DFT's search calculated, and may be no true saddle.", "Some of these results are doubtful; see the notes after them."], "sort": "scission of one of its C–H bonds", "lengths_at_its_top_Å": {"C–H, parting": 1.57}, "bader_charge_of_the_gas's_atoms_at_its_end_e": -1.74, "reaction_energy_eV": {"r²SCAN+rVV10": -4.55, "rev-vdW-DF2": -3.88, "optB88-vdW": -3.49, "spread": "1.06 eV (23%)"}, "vibrations": "calculated", "log10_prefactor_per_second_at_250_C": 13.1, "notes_on_the_results": {"doubts": ["An approximate top stands in for its transition state, so its rate is rough."]}}, "other_reactions": [{"equation": "Ru(tmm)(CO)₃ → Ru(tmm)(CO)₂* + CO*", "doubts": ["Some of these results are doubtful; see the notes after them."], "r²SCAN+rVV10": {"reaction_energy_eV": -4.26}, "notes_on_the_results": {"doubts": ["At 250 °C its product mostly falls back.", "Its top has no imaginary vibration among the atoms that were moved, so it's very flat, or needs more of the face to move.", "Its reaction energy is that of a lower form of the product, to which no way was calculated."]}}], "notes_on_the_results": {"doubts": ["The bound molecule has a bond far longer than in the gas (Ru–C, by 61%), so it's only loosely called whole. Its binding, and the barriers that count from it, are those of a molecule that has already opened or partly come apart."]}}, "SiO₂": {"cell": "1.45 nm², 101 atoms before the gas, 1×1 k-points and 540 eV", "whole_molecule": {"held_by": "1 hydrogen bond between its O and the face's H", "shortest_distances_Å": {"its O to the face's H": 2.04}, "bader_charge_of_the_bound_molecule_e": 0.04, "binding_energy_eV": {"r²SCAN+rVV10": -0.86, "rev-vdW-DF2": -0.73, "optB88-vdW": -1.06, "HSE06-D3(BJ)": -0.93, "ωB97M-V": -0.89, "spread": "0.33 eV (38%)"}, "vibrations": "calculated", "desorption": {"log10_prefactor_per_second_at_250_C": 17.6, "log10_rate_constant_per_second": {"r²SCAN+rVV10": [8.8, 10.5], "rev-vdW-DF2": [10.3, 11.7, 12.7], "optB88-vdW": [6.3, 8.5, 9.9], "HSE06-D3(BJ)": [7.9, 9.8, 11.0], "ωB97M-V": [8.4, 10.2]}}}, "fastest_reaction_by_r²SCAN+rVV10_at_250_C": {"equation": "O–H* + Ru(tmm)(CO)₃ → O–Ru(CO)₃(tmm·H)*", "doubts": ["Some of these results are doubtful; see the notes after them."], "sort": "addition of the face's O–H to its tmm ligand and its Ru", "lengths_at_its_top_Å": {"O–H, parting": 1.51, "H–C, forming": 1.3, "Ru–O, forming": 3.41}, "bader_charge_of_the_gas's_atoms_at_its_end_e": 0.73, "reaction_energy_eV": {"r²SCAN+rVV10": -1.23, "rev-vdW-DF2": -1.05, "optB88-vdW": -1.39, "ωB97M-V": -1.33}, "vibrations": "calculated", "log10_prefactor_per_second_at_250_C": 12.0, "notes_on_the_results": {"doubts": ["By r²SCAN+rVV10 at 250 °C its product mostly falls back, so its rate rests on the assumed further step, and would be higher if that is quicker.", "Its reaction energy is that of a lower form of the product, to which no way was calculated."]}}, "other_reactions": [{"equation": "Ru(tmm)(CO)₃ → Ru(tmm)(CO)₂* + CO", "doubts": ["Some of these results are doubtful; see the notes after them."], "r²SCAN+rVV10": {"reaction_energy_with_the_by_product_in_the_gas_eV": 0.93}, "notes_on_the_results": {"doubts": ["Its saddle is very loose, or another motion's."]}}]}}, "inhibitor_on_the_clean_surfaces": {"Ru(0001)": {"cell": "1.01 nm², 64 atoms before the gas, 3×3 k-points and 510 eV", "whole_molecule": {"held_by": "3 bonds between its N and the face's Ru and 2 bonds between its C and the face's Ru", "shortest_distances_Å": {"its N to the face's Ru": 2.12, "its C to the face's Ru": 2.28}, "its_most_stretched_bond": "N–N, by 8%", "bader_charge_of_the_bound_molecule_e": -0.53, "binding_energy_eV": {"r²SCAN+rVV10": -1.63, "rev-vdW-DF2": -1.29, "optB88-vdW": -1.17, "spread": "0.46 eV (28%)"}, "vibrations": "calculated", "desorption": {"log10_prefactor_per_second_at_250_C": 18.2, "log10_rate_constant_per_second": {"r²SCAN+rVV10": [-0.9, 2.8, 5.2], "rev-vdW-DF2": [3.0, 6.0, 7.9], "optB88-vdW": [4.6, 7.2, 8.9], "spread": [5.5, 4.4, 3.7]}}}, "fastest_reaction_by_r²SCAN+rVV10_at_250_C": {"equation": "triazole → C₂H₂N₃* + H*, by C–H scission", "doubts": ["Some of these results are doubtful; see the notes after them."], "sort": "scission of one of its C–H bonds", "lengths_at_its_top_Å": {"C–H, parting": 1.13}, "bader_charge_of_the_gas's_atoms_at_its_end_e": -0.71, "reaction_energy_eV": {"r²SCAN+rVV10": -2.35, "rev-vdW-DF2": -2.05, "optB88-vdW": -1.95, "spread": "0.40 eV (17%)"}, "vibrations": "calculated", "log10_prefactor_per_second_at_250_C": 13.7, "notes_on_the_results": {"doubts": ["Its reaction energy is that of a lower form of the product, to which no way was calculated."]}}, "other_reactions": [{"equation": "triazole → C₂H₃N₃*, with its ring open", "doubts": ["Some of these results are doubtful; see the notes after them."], "r²SCAN+rVV10": {"reaction_energy_eV": -3.34}, "notes_on_the_results": {"doubts": ["Its reaction energy is that of a lower form of the product, to which no way was calculated."]}}, {"equation": "triazole → C₂H₂N₃* + H*, by N–H scission", "r²SCAN+rVV10": {"reaction_energy_eV": -2.45}}]}, "SiO₂": {"cell": "1.45 nm², 101 atoms before the gas, 1×1 k-points and 540 eV", "whole_molecule": {"held_by": "2 hydrogen bonds between its N and the face's H and 1 hydrogen bond between its H and the face's O", "shortest_distances_Å": {"its N to the face's H": 1.81, "its H to the face's O": 1.92}, "bader_charge_of_the_bound_molecule_e": 0.07, "binding_energy_eV": {"r²SCAN+rVV10": -1.26, "rev-vdW-DF2": -1.18, "optB88-vdW": -1.33, "HSE06-D3(BJ)": -1.24, "ωB97M-V": -1.26, "spread": "0.15 eV (12%)"}, "vibrations": "calculated", "desorption": {"log10_prefactor_per_second_at_250_C": 17.3, "log10_rate_constant_per_second": {"r²SCAN+rVV10": [3.5, 6.2, 7.9], "rev-vdW-DF2": [4.5, 6.9, 8.6], "optB88-vdW": [2.6, 5.4, 7.3], "HSE06-D3(BJ)": [3.8, 6.4, 8.1], "ωB97M-V": [3.5, 6.2, 8.0], "spread": [1.9, 1.5, 1.3]}}}, "fastest_reaction_by_r²SCAN+rVV10_at_250_C": {"equation": "OH* + triazole → C₂H₂N₃* + H₂O", "sort": "condensation of its N–H with the face's O–H group", "lengths_at_its_top_Å": {"N–H, parting": 1.01, "Si–O, parting": 1.68, "H–O, forming": 2.32, "Si–N, forming": 2.07}, "reaction_energy_with_the_by_product_in_the_gas_eV": {"r²SCAN+rVV10": 0.5, "rev-vdW-DF2": 0.46, "optB88-vdW": 0.4, "HSE06-D3(BJ)": 0.43, "ωB97M-V": 0.46, "spread": "0.10 eV (20%)"}, "desorption_barrier_of_the_by_product_eV": {"r²SCAN+rVV10": 0.73, "rev-vdW-DF2": 0.71, "optB88-vdW": 0.74, "HSE06-D3(BJ)": 0.73, "ωB97M-V": 0.67, "spread": "0.07 eV (10%)"}, "vibrations": "calculated"}, "other_reactions": [{"equation": "triazole → C₂H₂N₃* + H*, by N–H scission, opening one of the face's Si–O bonds", "r²SCAN+rVV10": {"reaction_energy_eV": -0.12}, "notes_on_the_results": {"doubts": ["At 250 °C its product mostly falls back."]}}]}}, "inhibitor_layers": {"Ru(0001)": {"form": "a layer of C₂H₃N₃ from triazole, held by N–Ru and C–Ru bonds (triazole → C₂H₃N₃*)", "molecules_in_the_cell": 6, "molecules_per_nm2": 3.8, "height_Å": 3.8, "bonds_to_the_face": {"N–Ru": {"for_each_molecule": 3.7, "mean_Å": 2.1}, "C–Ru": {"for_each_molecule": 0.2, "mean_Å": 2.34}}, "share_of_the_face_hidden_from_above": 0.89, "widest_opening_from_above_Å": 1.8, "widest_opening_with_one_missing_Å": 3.7, "energy_of_adding_the_first_eV": {"r²SCAN+rVV10": -3.58, "rev-vdW-DF2": -3.25, "optB88-vdW": -3.21, "spread": "0.37 eV (10%)"}}, "SiO₂": {"form": "a layer of C₂H₂N₃ from triazole, held by N–Si bonds, in place of some of the face's OH (triazole + OH* → C₂H₂N₃* + H₂O)", "molecules_in_the_cell": 5, "molecules_per_nm2": 3.4, "height_Å": 2.0, "bonds_to_the_face": {"N–Si": {"for_each_molecule": 1.0, "mean_Å": 1.75}}, "hydrogen_bonds": {"the face's O–H to its N": {"for_each_molecule": 0.2, "mean_Å": 1.77}}, "share_of_the_face_hidden_from_above": 0.66, "widest_opening_from_above_Å": 3.5, "widest_opening_with_one_missing_Å": 3.4, "face's_protons_left_in_the_cell": {"O–H": 1}, "energy_of_adding_the_first_eV": {"r²SCAN+rVV10": 0.08, "rev-vdW-DF2": 0.05, "optB88-vdW": -0.01, "HSE06-D3(BJ)": 0.02, "ωB97M-V": 0.09, "spread": "0.10 eV"}, "loss_by_heat": {"equation": "C₂H₂N₃* + H* → triazole", "doubts": ["Some of these results are doubtful; see the notes after them."], "reaction_energy_with_the_by_product_in_the_gas_eV": {"r²SCAN+rVV10": 2.02, "rev-vdW-DF2": 1.86, "optB88-vdW": 2.08, "HSE06-D3(BJ)": 1.97, "ωB97M-V": 2.05, "spread": "0.22 eV (11%)"}, "vibrations": "calculated", "log10_rate_per_molecule_per_second": {"r²SCAN+rVV10": [-5.5, -1.1, 1.9], "rev-vdW-DF2": [-3.6, 0.4], "optB88-vdW": [-6.2, -1.7], "HSE06-D3(BJ)": [-4.9, -0.6, 2.3], "ωB97M-V": [-5.9, 1.6]}, "notes_on_the_results": {"doubts": ["Another proposed path, which might be lower, came to nothing in DFT.", "The step C₂H₂N₃* + H* → triazole uses up a cell's 1 remaining acidic H, so by itself it can take at most 1 of its 5 molecules, and only thins the layer.", "The layer is crowded, in that its weakest molecule gains 0.6 eV less than a lone one in r²SCAN+rVV10. Any one molecule's loss can relieve that, so a fast loss may only thin the layer."]}}, "loss_by_H₂": {"equation": "C₂H₂N₃* + H₂ → triazole + H*", "doubts": ["Some of these results are doubtful; see the notes after them."], "reaction_energy_with_the_by_product_in_the_gas_eV": {"r²SCAN+rVV10": 0.73, "rev-vdW-DF2": 0.61, "optB88-vdW": 0.79, "HSE06-D3(BJ)": 0.6, "ωB97M-V": 0.78, "spread": "0.19 eV (26%)"}, "vibrations": "calculated", "log10_rate_per_molecule_per_second": {"r²SCAN+rVV10": [-12.2, -9.3, -7.2], "rev-vdW-DF2": [-11.7, -8.8, -6.9], "optB88-vdW": [-12.9, -9.8, -7.7], "HSE06-D3(BJ)": [-12.0, -9.1, -7.1], "ωB97M-V": [-14.9, -9.0]}, "notes_on_the_results": {"doubts": ["The layer is crowded, in that its weakest molecule gains 0.6 eV less than a lone one in r²SCAN+rVV10. Any one molecule's loss can relieve that, so a fast loss may only thin the layer."]}}, "notes_on_the_results": {"doubts": ["By r²SCAN+rVV10 this form wouldn't be taken up in 100 s at 100 Pa and then stay for a second, between 100 and 300 °C, so the layer may not form.", "At 200 °C, with the inhibitor at 100 Pa and what it gives off at 0.1 Pa, this layer's free energy is about 1.7 eV a cell above that of a layer of 1 molecule, by r²SCAN+rVV10 and a lone molecule's thermal terms. So it would fill only with more of the inhibitor, or less of that gas."]}}}, "precursor_on_a_full_layer": {"Ru(0001)": {"cell": "1.57 nm², with 148 atoms in the slab and its layer, 2×2 k-points and a cutoff of 540 eV", "whole_molecule": {"held_by": "no bond or hydrogen bond, going by distances", "shortest_distances_Å": {"its H to an inhibitor's N": 2.31}, "height_of_its_Ru_above_the_undisturbed_layer's_highest_heavy_atom_Å": 3.3, "bader_charge_of_the_bound_molecule_e": -0.04, "binding_energy_eV": {"r²SCAN+rVV10": -0.73, "rev-vdW-DF2": -0.57, "optB88-vdW": -0.78, "spread": "0.21 eV (29%)"}, "vibrations": "estimated", "desorption": {"log10_prefactor_per_second_at_250_C": 17.6, "log10_rate_constant_per_second": {"r²SCAN+rVV10": [10.1, 12.5], "rev-vdW-DF2": [12.1, "at once", "at once"], "optB88-vdW": [9.5, 11.1, 12.1]}}}, "fastest_reaction_by_r²SCAN+rVV10_at_250_C": {"equation": "Ru(tmm)(CO)₃ → Ru(tmm)(CO)₂* + CO*", "doubts": ["Some of these results are doubtful; see the notes after them."], "sort": "scission of its Ru–CO bond", "lengths_at_its_top_Å": {"Ru–C, parting": 2.63}, "vibrations": "estimated", "notes_on_the_results": {"doubts": ["Its saddle wasn't followed down to the reactants and the products.", "The search moved inhibitors by up to 2.2 Å across the face, and the energies include that. No barrier to those moves was calculated, so the layer may block more than this shows."]}}, "other_reactions": [{"equation": "Ru(tmm)(CO)₃ → C₇H₅O₃Ru* + H*, by C–H scission"}]}, "SiO₂": {"note": "These take the layer as given, though r²SCAN+rVV10 doesn't show it to stay at 150 or 250 or 350 °C.", "cell": "1.45 nm², with 126 atoms in the slab and its layer, 1×1 k-points and a cutoff of 540 eV", "not_searched": ["The products of loss of its CO to the gas didn't keep their bonds as DFT relaxed them."], "whole_molecule": {"held_by": "no bond or hydrogen bond, going by distances", "shortest_distances_Å": {"its H to an inhibitor's N": 2.63}, "height_of_its_Ru_above_the_undisturbed_layer's_highest_heavy_atom_Å": 0.8, "bader_charge_of_the_bound_molecule_e": -0.01, "binding_energy_eV": {"r²SCAN+rVV10": -0.6, "rev-vdW-DF2": -0.51, "optB88-vdW": -0.77, "HSE06-D3(BJ)": -0.61, "ωB97M-V": -0.64, "spread": "0.26 eV (43%)"}, "vibrations": "estimated", "desorption": {"log10_prefactor_per_second_at_250_C": 17.6, "log10_rate_constant_per_second": {"r²SCAN+rVV10": [11.7, 12.9, "at once"], "rev-vdW-DF2": [12.8, "at once", "at once"], "optB88-vdW": [9.7, 11.3, 12.3], "HSE06-D3(BJ)": [12.7, "at once"], "ωB97M-V": [11.2, 12.5, "at once"]}}}, "fastest_reaction_by_r²SCAN+rVV10_at_250_C": {"equation": "[C₂H₂N₃]* + Ru(tmm)(CO)₃ → [C₂H₂N₃]Ru(tmm)(CO)₂* + CO, where the inhibitor's group is in square brackets", "doubts": ["Some of these results are doubtful; see the notes after them."], "sort": "an attack at a lone pair of the inhibitor's N", "lengths_at_its_top_Å": {"Ru–C, parting": 2.58, "Ru–N, forming": 2.74}, "reaction_energy_with_the_by_product_in_the_gas_eV": {"r²SCAN+rVV10": 0.58, "rev-vdW-DF2": 0.59, "optB88-vdW": 0.41, "HSE06-D3(BJ)": 0.54, "ωB97M-V": 0.29, "spread": "0.30 eV (52%)"}, "desorption_barrier_of_the_by_product_eV": {"r²SCAN+rVV10": 0.16, "rev-vdW-DF2": 0.16, "optB88-vdW": 0.22, "HSE06-D3(BJ)": 0.19, "ωB97M-V": 0.18, "spread": "0.06 eV (38%)"}, "vibrations": "estimated", "log10_prefactor_per_second_at_250_C": 13.4, "notes_on_the_results": {"doubts": ["Its saddle wasn't followed down to the reactants and the products."]}}, "other_reactions": [{"equation": "O–H* + Ru(tmm)(CO)₃ → O–Ru(CO)₃(tmm·H)*", "doubts": ["Some of these results are doubtful; see the notes after them."], "notes_on_the_results": {"doubts": ["At 250 °C its product mostly falls back.", "Its saddle wasn't followed down to the reactants and the products."]}}]}}, "precursor_on_a_layer_with_one_molecule_missing": {"Ru(0001)": {"cell": "1.57 nm², with 140 atoms in the slab and its layer, 2×2 k-points and a cutoff of 540 eV", "whole_molecule": {"held_by": "no bond or hydrogen bond, going by distances", "shortest_distances_Å": {"its H to the face's Ru": 2.65}, "height_of_its_Ru_above_the_undisturbed_layer's_highest_heavy_atom_Å": 2.7, "bader_charge_of_the_bound_molecule_e": -0.06, "binding_energy_eV": {"r²SCAN+rVV10": -0.86, "rev-vdW-DF2": -0.66, "optB88-vdW": -0.93, "spread": "0.27 eV (31%)"}, "vibrations": "estimated", "desorption": {"log10_prefactor_per_second_at_250_C": 17.6, "log10_rate_constant_per_second": {"r²SCAN+rVV10": [8.7, 10.4, 11.5], "rev-vdW-DF2": [11.1, 12.3, "at once"], "optB88-vdW": [7.9, 9.7, 11.0], "spread": [2.6, null]}}}, "notes_on_the_results": {"doubts": ["The whole precursor binds more strongly once it has entered between the inhibitors, which is listed as a reaction."]}}, "SiO₂": {"note": "These take the layer as given, though r²SCAN+rVV10 doesn't show it to stay at 150 or 250 or 350 °C.", "cell": "1.45 nm², with 121 atoms in the slab and its layer, 1×1 k-points and a cutoff of 540 eV", "whole_molecule": {"held_by": "no bond or hydrogen bond, going by distances", "shortest_distances_Å": {"its C to an inhibitor's H": 2.51}, "height_of_its_Ru_above_the_undisturbed_layer's_highest_heavy_atom_Å": 0.8, "bader_charge_of_the_bound_molecule_e": 0.0, "binding_energy_eV": {"r²SCAN+rVV10": -0.66, "rev-vdW-DF2": -0.61, "optB88-vdW": -0.85, "HSE06-D3(BJ)": -0.7, "ωB97M-V": -0.7, "spread": "0.24 eV (36%)"}, "vibrations": "estimated", "desorption": {"log10_prefactor_per_second_at_250_C": 17.6, "log10_rate_constant_per_second": {"r²SCAN+rVV10": [11.0, 12.2, 13.1], "rev-vdW-DF2": [12.8, "at once"], "optB88-vdW": [8.8, 10.5], "HSE06-D3(BJ)": [10.6, 11.9, 12.8], "ωB97M-V": [10.6, 12.0, 12.8]}}}, "fastest_reaction_by_r²SCAN+rVV10_at_250_C": {"equation": "O–H* + Ru(tmm)(CO)₃ → O–Ru(CO)₃(tmm·H)*", "doubts": ["Some of these results are doubtful; see the notes after them."], "sort": "addition of the face's O–H to its tmm ligand and its Ru", "lengths_at_its_top_Å": {"O–H, parting": 1.5, "H–C, forming": 1.23, "Ru–O, forming": 3.09}, "reaction_energy_eV": {"rev-vdW-DF2": -0.19, "optB88-vdW": -0.68, "HSE06-D3(BJ)": -0.25, "ωB97M-V": -0.5}, "vibrations": "calculated and estimated", "log10_prefactor_per_second_at_250_C": 12.8, "notes_on_the_results": {"doubts": ["By r²SCAN+rVV10 at 250 °C its product mostly falls back, so its rate rests on the assumed further step, and would be higher if that is quicker."]}}, "other_reactions": [{"equation": "Ru(tmm)(CO)₃ → Ru(tmm)(CO)₂* + CO", "r²SCAN+rVV10": {"reaction_energy_with_the_by_product_in_the_gas_eV": 1.32}}]}}, "comparison": {"about": "These are calculated steps on ideal slabs, and no forecast of whether or where a film grows, even where the methods agree. A rule that we built on such steps called 22 of 50 published cases of selective deposition rightly (44%), where always saying “no selectivity” gets 25. What follows comes from the same states as the rates above. The precursor's uptake is how often an empty site gains it for at least a second. Where the bound molecule stays that long, every collision is assumed to count, less any that a calculated saddle before that state turns back. Otherwise it's the collisions times the chance of its likeliest reaction that leaves its central atom there. It has a range where a product can fall back or carry that atom off, or where the whole molecule, if it ignored its neighbours, would fill most sites but leaves within a second, as the further step that uses that state up takes a second or no time. Where r²SCAN+rVV10 has a by-product leave within that second, its calculated exit is the further step, and gives no range. By our own criterion the inhibitor stays where a lone molecule takes the layer's form within 100 s at 100 Pa, and then can't return to the gas within a second. A form that loses an H to a metal, or an acidic one to a bare metallic nitride's N or a metal's adsorbed O (whose hop to the metal is assumed), stays instead unless it's over 0.2 eV uphill in free energy, with that H adsorbed or gone as H₂ at 0.1 Pa, and always where we lack the H's energy. The layer is then taken to be complete, unless heat removes one of its molecules, or takes one over the top of a scission on a metal (other than a β hydrogen's), within a second, which may only thin it, and the precursor then has no rate. Nor has it where a form that wouldn't last crosses such a top, or loses one of two fragments other than H, sooner than it returns to the gas. Otherwise, where no form stays the surface is taken to be clean, though a few molecules may still break there, and where only another form does, whose layer wasn't calculated, the precursor has no rate. A layer is full by our own cut-off on what a further molecule gains, and a missing molecule's site is as it was before the inhibitor came. Further bonds, cross-links and reactions of a molecule's leftover ligands are left out, and only a few sorts of loss were searched. A form that has given off a by-product is assumed not to return, though on a hydroxylated oxide it might, by taking a neighbouring OH's proton.", "the_inhibitor's_fate": {"Ru(0001)": {"note": "These leave out its decomposition, which has no calculated rate.", "r²SCAN+rVV10": ["stays unless it decomposes", "stays unless it decomposes", "stays unless it decomposes"], "rev-vdW-DF2": ["stays unless it decomposes", "stays unless it decomposes", "stays unless it decomposes"], "optB88-vdW": ["stays unless it decomposes", "stays unless it decomposes", "stays unless it decomposes"]}, "SiO₂": {"r²SCAN+rVV10": ["reacts too slowly to stay", "reacts too slowly to stay", "reacts too slowly to stay"], "rev-vdW-DF2": ["reacts too slowly to stay", "reacts too slowly to stay", "reacts too slowly to stay"], "optB88-vdW": ["reacts too slowly to stay", "reacts too slowly to stay", "is thinned by heat"], "HSE06-D3(BJ)": ["reacts too slowly to stay", "reacts too slowly to stay", "reacts too slowly to stay"], "ωB97M-V": ["reacts too slowly to stay", "reacts too slowly to stay", "reacts too slowly to stay"]}}, "log10_of_the_precursor's_uptake_on_Ru(0001)_over_that_on_SiO₂": {"without the inhibitor": {"r²SCAN+rVV10": [7.6, 8.0, "7.0 to 9.6"], "rev-vdW-DF2": [8.5, "7.9 to 9.6", "7.5 to 11.0"], "optB88-vdW": [4.5, "4.7 to 6.4", "4.8 to 8.3"], "spread": [4.0, 3.3, 2.7]}}, "at_250_C": {"the inhibitor": "By r²SCAN+rVV10, on Ru(0001) the inhibitor stays unless it decomposes, and on SiO₂ it reacts too slowly to stay. On Ru(0001) one more molecule would still lower the free energy, by about 0.5 eV, so a real layer may be denser, and may block better. On Ru(0001) no rate is given for the layer's loss by heat or H₂. On SiO₂ the inhibitor would react in about 10^2.8 s, so a longer dose or a slightly lower barrier would leave some of it. The film's own surface is like Ru(0001), so in this model further doses of the inhibitor would fare on the film as they do there.", "without the inhibitor": "By r²SCAN+rVV10, on Ru(0001) the precursor binds by 4.2 eV and stays, and is assumed to be taken up at every collision, which is an upper limit, as any barrier on its way in is left out. On Ru(0001) its bound state already has a bond far longer than in the gas, and so is partly reacted. On SiO₂ the precursor is taken up by reacting (O–H* + Ru(tmm)(CO)₃ → O–Ru(CO)₃(tmm·H)*), at about 10^-4 s⁻¹. Its calculated uptake is at least tenfold faster on Ru(0001) by all 3 methods."}}, "run_times": {"about": "Measured hours of all the calculations that this pair draws on, most of which other records share. A card is a GPU.", "programs": ["dft", "dft", "PET-MAD-S 1.6.0", "dft-python", "simple-dftd3 1.7"], "r²SCAN+rVV10": {"core_hours": 1419.77}, "rev-vdW-DF2": {"core_hours": 276.26}, "optB88-vdW": {"core_hours": 238.56}, "HSE06-D3(BJ)": {"core_hours": 62.16, "card_hours": 0.11}, "ωB97M-V": {"core_hours": 226.18, "card_hours": 0.22}, "searches, and other runs": {"core_hours": 608.63, "card_hours": 0.4}}}